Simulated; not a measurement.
{"formula": "Zr2Pt2AlSb", "space_group": "I-42d", "property": "Pockels effect", "method": {"name": "r²SCAN perturbation theory for χ⁽²⁾, the Raman tensors, the Born charges and the vibrations at Γ, in a clamped cell at 0 K and at low optical frequency", "program": "The DFT code, with our own scripts for combining those by Veithen, Gonze and Ghosez's formula", "known_error": "In our tests on three crystals whose gaps in r²SCAN are under 1.5 eV, CdSe's r was 0.9 times the measured one, GaAs's 1.4 times, and CuCl's had the wrong sign."}, "notes": ["r is in Voigt's notation, with x, y and z along a, b and c. Symmetry gives the entries that aren't listed, and all change sign in the inverted crystal.", "Each largest value is over all polarisations of the light and directions of the field. The field's sense, which isn't given, is the one that makes r positive, and its parts' signs follow that.", "A field E changes the refractive index n by −n³rE/2.", "The values leave out spin–orbit coupling.", "The remaining notes are on the crystal's structure and ground state.", "In an intermetallic compound, boride, carbide or silicide of a transition metal, the gap in r²SCAN can be too wide as well as too narrow.", "With spin–orbit coupling a gap in r²SCAN is usually too narrow, so it needn't be nearer the real one than the gap without."], "structure": {"cell": {"a": 6.3, "c": 12.602}, "sites": [["Zr", "8c", 0, 0, 0.2459], ["Pt", "8d", 0.2382, 0.25, 0.125], ["Al", "4a", 0, 0, 0], ["Sb", "4b", 0, 0, 0.5]], "relaxed_in": "r²SCAN", "starting_structure": "a calculated one from the Open Quantum Materials Database"}, "values": {"largest_r_pm_per_V": 0.27, "largest_n3r_pm_per_V": 17.1, "largest_n3r_over_the_permittivity_along_the_field_pm_per_V": 0.84, "of_the_largest_r": {"light_polarised": "at θ = 49° from z and φ = 45° from x", "field": "at θ = 68° from z and φ = 45° from x", "electrons_part_pm_per_V": 0.76, "ions_part_pm_per_V": -0.49, "clamped_permittivity_along_the_field": 20.2, "vibrations_that_give_most": [{"frequency_cm-1": 183, "part_pm_per_V": -0.29, "kinetic_energy": "42% on Zr, 38% on Pt and 13% on Sb"}, {"frequency_cm-1": 214, "part_pm_per_V": -0.2, "kinetic_energy": "72% on Zr and 16% on Sb"}, {"frequency_cm-1": 194, "part_pm_per_V": -0.13, "kinetic_energy": "63% on Zr and 31% on Pt"}]}, "r_pm_per_V": {"r41": -0.25, "r63": -0.18}, "electrons_parts_pm_per_V": {"r41": -0.67, "r63": -0.68}, "ions_parts_pm_per_V": {"r41": 0.42, "r63": 0.5}, "refractive_indices_for_light_polarised": {"across c": 3.975, "along c": 3.994}}, "ground_state": {"method": "r²SCAN", "program": "dft", "energy_above_hull_meV_per_atom": 0, "magnetic_order": "none"}, "notes_on_the_results": {"notes": ["The electrons' response keeps r²SCAN's own gap, which is about 1.2 eV on its k-mesh, though a mesh can miss the band edges. The cell is clamped, as above its acoustic resonances, so the part that a piezoelectric strain adds is left out.", "The product n³r is largest for about the same light and field as r.", "The ratio of n³r to the clamped permittivity along the field is largest for about the same light and field as r."]}, "run_times": {"this_property": ["r²SCAN DFPT Raman tensors and χ⁽²⁾ with their ground state (12 atoms, 4×4×4 k-mesh, 6×6×6 k-mesh for the density and further k-points of its own for the field's response): 6.4 min on 16 vCPUs (Intel Xeon).", "r²SCAN DFPT Γ-point phonons, permittivity and Born charges with their ground state (12 atoms, 5×5×5 k-mesh, further k-points of its own for the field's response): 52 s on 16 vCPUs (AMD EPYC).", "Together these used 1.9 vCPU-hours."]}}